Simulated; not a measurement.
{"material": "amorphous Sb₃₅Te₄₂Se₂₃", "family": "selector and phase-change alloys", "design": {"base": "Te", "second": "Sb", "second_percent": 35, "third": "Se", "third_percent": 23, "fourth": null, "fourth_percent": 0}, "nominal_atomic_percent": {"Sb": 35.0, "Se": 23.0, "Te": 42.0}, "method": "A learned potential (a NEP) cooled 6 melts of about 99 atoms (starting temperature 1200 K) at 0.7 to 2.1 K/ps, under 0.3 GPa, and another, PET-MAD, annealed them. r²SCAN+rVV10 then relaxed each glass's atoms and volume at 0 K. The melts were cooled under a load, which was chosen to bring six trial glasses near their measured densities. So fast a quench leaves more disorder than a real glass has, and the composition may really crystallise or unmix. The cells were relaxed in r²SCAN+rVV10 at one k-point, without spin, first by VASP and then more tightly by our DFT code, which moved a cell's atoms by up to 1.44 Å. The density, the neighbours, the spectrum and HSE06's levels are our DFT code's, of the cells as it left them. The moduli, the formation energy and any dielectric constant are VASP's, of the cells as VASP had left them. A cell counts as relaxed if no force is over 0.15 eV/Å. A learned potential proposes how the ions follow a strain or a field, and directions in which it slides are pinned. That can leave one cell's modulus a fifth too high. The moduli are Voigt's averages, an upper bound. Neighbours are counted within 0.4 Å of the sum of their covalent radii but not across four-membered rings, and their means are over the atoms. The mean bond length averages each kind of bond's median. The formation energy is from the elements' crystals and molecules, whose runs had their own cutoff and k-meshes, with no correction. The electrons' responses are plain r²SCAN's. The spectrum is our DFT code's, of independent electrons on a 2×2×2 mesh, with the empty bands raised by HSE06's shift. Tauc's line is fitted where α is 100,000 to 400,000 per cm. The index is at 1550 nm, from that spectrum alone. The index leaves out the defects' absorption, below the Tauc gap or under 0.25 eV in r²SCAN. From that cut up to the foot of the range of Tauc's fit, or to 0.2 eV above the cut if that is higher, ε₂ is capped by a curve of Tauc's form, (1 − cut/E)², which is scaled to meet the spectrum there, so that ε₂ falls to zero with no step. That shape is a choice. The index's standard error holds the cut and the cap still. A nearly gapless cell's index can be a fifth from the others'. The gap between a cell's HSE06 levels is left out where its gap at Γ in r²SCAN+rVV10 is under 0.25 eV, as such a cell may have a lower state with spin. In plain r²SCAN the mean gap of the cells whose HSE06 gaps are given is 0.80 eV at Γ, but 0.59 eV on the spectrum's mesh, so a gap at Γ can overstate a cell's band gap.", "check_against_measurements": {"summary": "Against measurements on chalcogenide films and glasses, this method's mean error, and its root-mean-square error in a change, were: density 3% low and 4% (32 cases, and 1 with no value); Young's modulus 14% low and 20% (32 cases); index 7% high and 11% (18 cases); dielectric constant κ 4% high and 24% (8 cases, and 2 with no value); Tauc gap 22% low and 29% (27 cases). Over amorphous materials of all sorts, they were 1% high and 2% for 50 bond lengths, and 1% high and 13% for 53 coordination numbers. Between like materials the Tauc gap did no better than predicting no change. There were too few cases to judge dielectric constant κ. No formation energy or thermal conductivity was compared. The check didn't have the cap on the spectrum, or our DFT code's relaxation, spectra and levels, so the errors with those are untested.", "properties": {"density": {"bar": "met", "least_change_taken_as_resolved": "10%"}, "Young's modulus": {"bar": "missed, with an error in a change of 20%, against a bar of 13% and 44% for predicting no change", "least_change_taken_as_resolved": "22%"}, "refractive index": {"bar": "missed, with an error in a change of 11%, against a bar of 3.5% and 22% for predicting no change", "least_change_taken_as_resolved": "13%"}, "mean bond length": {"bar": "missed, with an error in a change of 2.7% among films, against a bar of 2% and 22% for predicting no change", "least_change_taken_as_resolved": "4%"}, "mean coordination number": {"bar": "missed, with an error in a change of 13% (15% among films), against a bar of 10% and 69% for predicting no change", "least_change_taken_as_resolved": "17%"}}, "failed": {"Tauc gap, between like materials": "an error in a change of 29%, against a bar of 9% and 24% for predicting no change"}}, "density_g_per_cm3": {"mean": 5.633, "standard_error": 0.018, "cells": 6}, "youngs_modulus_gpa": null, "refractive_index": {"mean": 4.115, "standard_error": 0.022, "cells": 6}, "static_dielectric_constant": {"mean": 41.465, "standard_error": 3.566, "cells": 2}, "tauc_gap_ev": {"mean": 0.911, "standard_error": 0.02, "cells": 6}, "mean_coordination": {"mean": 2.578, "standard_error": 0.028, "cells": 6}, "mean_bond_length_angstrom": {"mean": 2.785, "standard_error": 0.005, "cells": 6}, "formation_energy_ev_per_atom": {"mean": -0.06, "standard_error": 0.003, "cells": 6}, "reuss_lower_bound_on_youngs_modulus_gpa": null, "neighbours": {"Sb": {"Se": {"number": 1.389, "median_distance_angstrom": 2.641}, "Te": {"number": 1.894, "median_distance_angstrom": 2.891}}, "Se": {"Sb": {"number": 2.109, "median_distance_angstrom": 2.641}, "Te": {"number": 0.073, "median_distance_angstrom": 2.598}}, "Te": {"Sb": {"number": 1.576, "median_distance_angstrom": 2.891}, "Se": {"number": 0.04, "median_distance_angstrom": 2.598}, "Te": {"number": 0.576, "median_distance_angstrom": 2.805}}}, "spectrum": {"note": "Near and below the gap it includes the defect states that so fast a quench leaves. There one cell's transition can dominate, and so coarse a mesh can exaggerate it. Points that those lowest transitions dominate are left out.", "photon_energy_ev": [0.9, 1.4, 1.9, 2.4, 2.9, 3.4, 3.9], "epsilon_2": [2.192, 6.63, 14.366, 19.207, 18.844, 16.479, 13.702]}, "each_cells_hse06_gap_between_levels_at_gamma_ev": [null, 1.091, 1.18, null, null, 0.983], "hse06_shift_of_the_spectrum_ev": 0.283, "each_cells_refractive_index": [4.032, 4.157, 4.168, 4.152, 4.082, 4.1], "notes_on_the_results": {"why_null": "Values of youngs_modulus_gpa and reuss_lower_bound_on_youngs_modulus_gpa that aren't known to be sound are left out.", "remarks": ["1 of the 6 melts showed Bragg peaks at first, and ended amorphous only when cooled again, faster.", "Cell 1 gave no response to a field. As VASP had left it, its gap in r²SCAN is under 0.25 eV, which is too narrow for a finite field.", "Cell 4 gave no response to a field. As VASP had left it, its gap in r²SCAN is under 0.25 eV, which is too narrow for a finite field.", "HSE06's highest filled and lowest empty levels at Γ may be a defect's.", "HSE06's shift is how much further apart it puts the six levels on each side of the gap, on average, than r²SCAN does.", "Tauc's line is fitted to the cells' mean r²SCAN spectrum of independent electrons, raised by HSE06's shift, where α is 100,000 to 400,000 cm⁻¹.", "The cells that have a spectrum have a mean density of 5.633 g/cm³.", "The index depends on the place and the shape of its cut. With a linear ramp from 0.2 eV below the cut to 0.2 eV above it, in place of the cap, it would be 4.212."]}, "run_times": ["melt and quench on a learned NEP in LAMMPS, and an anneal on PET-MAD-S 1.6, 6 runs (97 to 102 atoms): 911 to 1,499 s each on 4 vCPUs (AMD EPYC).", "r²SCAN+rVV10 relaxation in our DFT code, 6 runs (97 to 102 atoms): 146 to 658 s each on 8 vCPUs (Intel Xeon).", "r²SCAN optical spectrum and HSE06 levels in our DFT code, 6 runs (97 to 102 atoms): 147 to 313 s each on 16 vCPUs (AMD EPYC, Intel Xeon)."]}